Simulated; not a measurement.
{"formula": "LaCO", "space_group": "C2/m", "property": "point defect", "of": {"defect": "F on O's site"}, "method": {"name": "HSE06 supercell at one k-point, with the atoms held where r²SCAN left them after a search in PBEsol, and corrected for its size", "program": "VASP 6.6.1, with our DFT code for the band gap and the permittivities, and pydefect 0.10.1 for the correction", "known_error": "Twenty donors' levels were 0.13 eV from measured ones on average, but the eight deeper than 0.1 eV were 0.3 off and the worst 1.2."}, "notes": ["Charges from +1 to −1 were calculated, in a supercell of 48 atoms whose images lie 9.7 Å apart. There, at one mean-value k-point, away from Γ, VASP relaxed ten defect structures with PBEsol, and then, with r²SCAN, the best at each charge that the defect held. A relaxation stops, often at its first step in the second functional, once it is predicted to gain under 4 meV more in the first or 8 meV in the second, and that gain is counted. One that runs out of steps may have up to 50 meV left. The size correction (after Kumagai and Oba) uses a static permittivity of 12.9 to 15.1 by axis.", "Only the nearest neighbours are listed, so longer bonds may be left out.", "The remaining notes are on the crystal's structure and ground state.", "The gap in r²SCAN is typically 20 to 30% too narrow, by our tests."], "caution": "Some of these results are doubtful; see the notes after them.", "values": {"host_band_gap_eV": 4.42, "stable_charges": [1, 0], "transition_levels": [{"charges": "+1/0", "above_valence_band_eV": null, "below_conduction_band_eV": null}]}, "structure": {"cell": {"a": 7.087, "b": 4.003, "c": 7.351, "beta": 95.47}, "sites": [["La", "4i", 0.184, 0, 0.2077], ["C", "4i", 0.4594, 0, 0.5718], ["O", "4i", 0.1524, 0, 0.8794]], "relaxed_in": "r²SCAN", "starting_structure": "a calculated one from the Materials Project"}, "ground_state": {"method": "r²SCAN", "program": "our DFT code", "energy_above_hull_meV_per_atom": 34, "magnetic_order": "none"}, "notes_on_the_results": {"notes": ["VASP then ran HSE06 on two of the defect's structures and on the perfect cell, with the atoms held. Those are the states that were stable in r²SCAN or might become so, and the hybrid hasn't tested any other charge. The valence-band top is the perfect cell's highest level, moved by r²SCAN's step from its k-point to the true top, and the gap of 4.4 eV is HSE06's by our DFT code.", "A carrier is widely spread in the hybrid. In so small a cell its exchange with itself and the size correction then make its level too deep, so that isn't settled.", "As the Fermi level rises through the gap, the defect's charge goes from +1 to 0. (+1/0) isn't settled, and came out 4.04 eV above the valence-band top and 0.38 eV below the conduction-band bottom. No negative state was found to be stable in the gap.", "Counting from the valence-band top, the study from r²SCAN's energies, in the same gap, has (+1/0) not settled.", "At a charge of +1, it has 4 La at 2.51 to 2.55 Å and 3 O at 2.86 Å, where O had 4 La at 2.40 to 2.43 Å and 3 O at 2.93 Å. At a charge of 0, with one unpaired electron and 54% of the atoms' spin on three La and two C, it has 4 La at 2.52 to 2.60 Å and 3 O at 2.88 Å, where O had 4 La at 2.40 to 2.43 Å and 3 O at 2.93 Å.", "At a charge of 0 a carrier has a wide orbital, which in so small a cell gains up to 0.16 eV too much by exchange with itself, so it may be bound that much less. At a charge of 0 the structure wasn't relaxed in the hybrid, and may spread the electron too far in so polar a crystal, so its level may be deeper.", "Much of the conduction-band bottom lies on La, whose 4f levels r²SCAN misplaces, so the defect's levels are less sure than usual. At a charge of −1 the extra electrons spread widely from each of the search's usual starting structures that settled in PBEsol, whose conduction band lies too low. So four distorted starting structures were relaxed again at a k-point where that band lies 0.21 eV higher. None gave a settled structure with those electrons localised in the gap. A DX centre isn't ruled out.", "HSE06 often makes so wide a gap too narrow, by a few tenths of an eV or, in the widest, by over 2 eV, so levels may lie further from one edge or both than is given, and one just inside the true gap may be missed."]}, "run_times": {"this_property": ["Our DFT code, r²SCAN single point (6 atoms, 96 k-points): 7 s on 4 vCPUs (AMD EPYC).", "Our DFT code, HSE06 single point with band energies (6 atoms, 50 k-points, bands at 3 k-points): 30 s on 16 vCPUs (AMD EPYC).", "Our DFT code, r²SCAN single point with band energies (6 atoms, 192 k-points, bands at 4 k-points): 9 s on 4 vCPUs (AMD EPYC).", "Our DFT code, r²SCAN DFPT Γ-point phonons, permittivity and Born charges with their ground state (6 atoms, 96 k-points, further k-points of its own for the field's response): 13 s on 16 vCPUs (AMD EPYC).", "pydefect, finite-size charge corrections, 19 runs: 2 to 4 s each on 4 vCPUs, summing to 43 s.", "Its runs, timed or not, include those on the perfect crystal, and the semilocal search for the defect's structures."]}}